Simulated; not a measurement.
{"formula": "Pd(IO3)2", "space_group": "Pbca", "property": "a calculation that gave no result", "of": "a U for most anions' p and metals' d shells, and the gap", "method": {"name": "ACBN0, starting from the crystal as relaxed in r²SCAN+rVV10", "program": "Octopus 16.4", "in_general": "ACBN0 gives most anions' p shells and most metals' filled or filling d shells a U, from their Hartree–Fock energy, self-consistently in PBEsol without spin–orbit coupling. Its orbitals aren't orthogonalised, which can change gaps by 1 eV. A magnet starts from its ground state's order, and its orbitals' states aren't searched. On 67 crystals, four magnetic, our tests missed measured gaps by 0.5 eV on average, and by up to 2.4. Our own scripts read the gaps from them."}, "notes": ["Its times may leave out other runs that it had begun."], "structure": {"cell": {"a": 5.858, "b": 5.947, "c": 14.876}, "sites": [["Pd", "4a", 0, 0, 0], ["I", "8c", 0.0355, 0.076, 0.3482], ["O", "8c", 0.1178, 0.6764, 0.6054], ["O", "8c", 0.1849, -0.0138, 0.4495], ["O", "8c", 0.2429, 0.7216, 0.2853]], "relaxed_in": "r²SCAN+rVV10", "starting_structure": "a measured one from the Crystallography Open Database"}, "notes_on_the_results": {"notes": ["The calculation was stopped at our limit on time or memory, which doesn't show that ACBN0 fails here."]}, "run_times": {"this_calculation": ["Octopus, PBEsol ACBN0 self-consistent DFT+U ground state, unfinished (36 atoms, 32 k-points, 36×36×88 real-space grid): 5.8 h on 60 vCPUs (Intel Xeon)."]}}